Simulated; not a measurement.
{"material": "amorphous Ca₂La₂O₅ on 4H-SiC", "family": "amorphous insulators on GaN and silicon carbide", "design": {"channel": "4H-SiC", "host": "Ca", "guest": "La", "share": 0.5, "nitrogen": 0}, "what": "one periodic stack of partly crystallised Ca₂La₂O₅ and 4H-SiC(0001), with two interfaces", "formula": "Ca20La20C120H24O62Si120", "method": "Quenched from the melt with the learned potential PET-MAD, and partly relaxed in r²SCAN with the channel's inner planes held. The barriers use this stack's line-up, HSE06 edges for the channel, and dielectric-dependent PBE0 edges for the vibrating glass. The channel is two mirrored halves, whose backs are capped with hydrogen and face each other across a gap.", "check_against_measurements": {"summary": "Barriers for holes were compared with 18 photoemission values from three groups, mostly of simple oxides on GaN. A change of insulator within one group's values was 0.63 eV off, against 1.03 eV for predicting no change, but among the metal oxides alone it was hardly better than predicting no change. Barriers for electrons failed the same check (1.6 eV off, no better than no change), and oxynitrides, the interface's own dipole and the other properties are unchecked.", "properties": {"barrier for holes": {"bar": "missed, with an error in a change of 0.63 eV, where 0.5 was allowed and predicting no change gives 1.03", "least_change_taken_as_resolved": "0.65 eV"}}, "failed": {"barrier for electrons": "an error in a change of 1.63 eV, against a bar of 0.50 and 1.60 for predicting no change"}}, "known_limit": "Against 12 measured cases on GaN and SiC, ten of this method's conduction edges were within about 0.8 eV, as often high as low. MgO's was about 3 eV too low, and that of an oxide of Al and Ti 1.5 eV too high. So a change in the barrier for electrons between insulators was no better than predicting none.", "caveats": ["By our own rule, a cell is partly crystallised if its cations' strongest Bragg peak is over half a perfect crystal's. Glassy ones have 0.15 to 0.4 of it, and some lie between.", "The hybrid's gaps of these glasses can miss those of real films by about 2 eV either way. Silica's is 9.9 eV against a measured 8.9 (Afanas'ev and Stesmans, 2000), and MgO's barriers on GaN are 2.3 eV for holes and 0.1 for electrons, against a measured 1.2 and 2.8 (Supardan and colleagues, 2019)."], "quench_ps": 13.8, "partly_crystallised": true, "strongest_bragg_peak_of_the_cations": 0.531, "barriers_ev": {"electrons": -0.661, "holes": 2.58}, "r2scan_gap_at_one_k_point_ev": 1.221, "largest_force_left_ev_angstrom": 0.036, "structure_from_learned_potential": {"lattice_angstrom": [[9.228, 5.328, 0.0], [-9.228, 5.328, 0.0], [0.0, 0.0, 48.709]], "sites_fractional": [["Si", 0.0001, 0.5026, 0.5635], ["Si", 0.1678, 0.8359, 0.5619], ["Si", 0.0027, 0.9995, 0.5636], ["Si", 0.1676, 0.3344, 0.5623], ["Si", 0.3284, 0.6672, 0.563], ["Si", 0.3389, 0.1688, 0.5636], ["Si", 0.4954, 0.504, 0.5621], ["Si", 0.6637, 0.8311, 0.5638], ["Si", 0.5032, 0.9991, 0.5632], ["Si", 0.6742, 0.3329, 0.5613], ["Si", 0.8263, 0.6626, 0.5642], ["Si", 0.8391, 0.166, 0.5634], ["C", 0.1648, 0.6678, 0.5495], ["C", 0.3372, 0.0025, 0.55], ["C", 0.17, 0.1666, 0.5503], ["C", 0.3307, 0.5018, 0.5491], ["C", 0.4989, 0.832, 0.5502], ["C", 0.5037, 0.3367, 0.5508], ["C", 0.6647, 0.6671, 0.55], ["C", 0.8339, 0.9975, 0.5507], ["C", 0.67, 0.164, 0.5498], ["C", 0.835, 0.5023, 0.5495], ["C", 0.9968, 0.8307, 0.5505], ["C", 0.0004, 0.335, 0.5501], ["Si", 0.1661, 0.6665, 0.511], ["Si", 0.3341, 0.0007, 0.5111], ["Si", 0.1672, 0.1663, 0.5113], ["Si", 0.3328, 0.5006, 0.5108], ["Si", 0.4998, 0.8331, 0.5113], ["Si", 0.5004, 0.3339, 0.5113], ["Si", 0.6665, 0.667, 0.5111], ["Si", 0.8332, 0.9994, 0.5115], ["Si", 0.6673, 0.1658, 0.511], ["Si", 0.834, 0.5009, 0.511], ["Si", 0.9988, 0.8325, 0.5114], ["Si", 0.9998, 0.3337, 0.5112], ["C", 0.1667, 0.5, 0.4981], ["C", 0.3333, 0.8333, 0.4981], ["C", 0.1667, 1.0, 0.4981], ["C", 0.3333, 0.3333, 0.4981], ["C", 0.5, 0.6667, 0.4981], ["C", 0.5, 0.1667, 0.4981], ["C", 0.6667, 0.5, 0.4981], ["C", 0.8333, 0.8333, 0.4981], ["C", 0.6667, 1.0, 0.4981], ["C", 0.8333, 0.3333, 0.4981], ["C", 0.0, 0.6667, 0.4981], ["C", 0.0, 0.1667, 0.4981], ["Si", 0.1667, 0.5, 0.4592], ["Si", 0.3333, 0.8333, 0.4592], ["Si", 0.1667, 1.0, 0.4592], ["Si", 0.3333, 0.3333, 0.4592], ["Si", 0.5, 0.6667, 0.4592], ["Si", 0.5, 0.1667, 0.4592], ["Si", 0.6667, 0.5, 0.4592], ["Si", 0.8333, 0.8333, 0.4592], ["Si", 0.6667, 1.0, 0.4592], ["Si", 0.8333, 0.3333, 0.4592], ["Si", 0.0, 0.6667, 0.4592], ["Si", 0.0, 0.1667, 0.4592], ["C", 0.1667, 0.6667, 0.4463], ["C", 0.3333, 0.0, 0.4463], ["C", 0.1667, 0.1667, 0.4463], ["C", 0.3333, 0.5, 0.4463], ["C", 0.5, 0.8333, 0.4463], ["C", 0.5, 0.3333, 0.4463], ["C", 0.6667, 0.6667, 0.4463], ["C", 0.8333, 0.0, 0.4463], ["C", 0.6667, 0.1667, 0.4463], ["C", 0.8333, 0.5, 0.4463], ["C", 0.0, 0.8333, 0.4463], ["C", 0.0, 0.3333, 0.4463], ["Si", 0.1667, 0.6667, 0.4075], ["Si", 0.3333, 0.0, 0.4075], ["Si", 0.1667, 0.1667, 0.4075], ["Si", 0.3333, 0.5, 0.4075], ["Si", 0.5, 0.8333, 0.4075], ["Si", 0.5, 0.3333, 0.4075], ["Si", 0.6667, 0.6667, 0.4075], ["Si", 0.8333, 0.0, 0.4075], ["Si", 0.6667, 0.1667, 0.4075], ["Si", 0.8333, 0.5, 0.4075], ["Si", 0.0, 0.8333, 0.4075], ["Si", 0.0, 0.3333, 0.4075], ["C", 1.0, 0.5, 0.3947], ["C", 0.1667, 0.8333, 0.3947], ["C", 0.0, 0.0, 0.3947], ["C", 0.1667, 0.3333, 0.3947], ["C", 0.3333, 0.6667, 0.3947], ["C", 0.3333, 0.1667, 0.3947], ["C", 0.5, 0.5, 0.3947], ["C", 0.6667, 0.8333, 0.3947], ["C", 0.5, 1.0, 0.3947], ["C", 0.6667, 0.3333, 0.3947], ["C", 0.8333, 0.6667, 0.3947], ["C", 0.8333, 0.1667, 0.3947], ["Si", 1.0, 0.5, 0.3558], ["Si", 0.1667, 0.8333, 0.3558], ["Si", 0.0, 0.0, 0.3558], ["Si", 0.1667, 0.3333, 0.3558], ["Si", 0.3333, 0.6667, 0.3558], ["Si", 0.3333, 0.1667, 0.3558], ["Si", 0.5, 0.5, 0.3558], ["Si", 0.6667, 0.8333, 0.3558], ["Si", 0.5, 1.0, 0.3558], ["Si", 0.6667, 0.3333, 0.3558], ["Si", 0.8333, 0.6667, 0.3558], ["Si", 0.8333, 0.1667, 0.3558], ["C", 0.1667, 0.6667, 0.3429], ["C", 0.3333, 0.0, 0.3429], ["C", 0.1667, 0.1667, 0.3429], ["C", 0.3333, 0.5, 0.3429], ["C", 0.5, 0.8333, 0.3429], ["C", 0.5, 0.3333, 0.3429], ["C", 0.6667, 0.6667, 0.3429], ["C", 0.8333, 0.0, 0.3429], ["C", 0.6667, 0.1667, 0.3429], ["C", 0.8333, 0.5, 0.3429], ["C", 0.0, 0.8333, 0.3429], ["C", 0.0, 0.3333, 0.3429], ["H", 0.1667, 0.6667, 0.3209], ["H", 0.3333, 0.0, 0.3209], ["H", 0.1667, 0.1667, 0.3209], ["H", 0.3333, 0.5, 0.3209], ["H", 0.5, 0.8333, 0.3209], ["H", 0.5, 0.3333, 0.3209], ["H", 0.6667, 0.6667, 0.3209], ["H", 0.8333, 0.0, 0.3209], ["H", 0.6667, 0.1667, 0.3209], ["H", 0.8333, 0.5, 0.3209], ["H", 0.0, 0.8333, 0.3209], ["H", 0.0, 0.3333, 0.3209], ["Si", 0.0046, 0.5028, 0.0058], ["Si", 0.1663, 0.8326, 0.9998], ["Si", 0.0003, 0.0021, 0.9996], ["Si", 0.1713, 0.3381, 0.9995], ["Si", 0.3369, 0.6709, 0.9986], ["Si", 0.334, 0.1698, 0.9985], ["Si", 0.5052, 0.5027, 0.9974], ["Si", 0.6648, 0.8388, 0.998], ["Si", 0.5031, 0.0125, 0.0004], ["Si", 0.6779, 0.3413, 0.9995], ["Si", 0.8357, 0.6733, 0.0002], ["Si", 0.8326, 0.1693, 0.9988], ["C", 0.1724, 0.6705, 0.0137], ["C", 0.3313, 0.0022, 0.0128], ["C", 0.1681, 0.1698, 0.0125], ["C", 0.3382, 0.5047, 0.0121], ["C", 0.5003, 0.8396, 0.0121], ["C", 0.5046, 0.3359, 0.0116], ["C", 0.6674, 0.6715, 0.012], ["C", 0.8329, 0.0021, 0.0123], ["C", 0.6713, 0.1736, 0.0136], ["C", 0.8381, 0.5076, 0.014], ["C", 0.0023, 0.8366, 0.0133], ["C", 0.0021, 0.3337, 0.0134], ["Si", 0.168, 0.6674, 0.0523], ["Si", 0.3327, 0.0006, 0.0514], ["Si", 0.1672, 0.1671, 0.0512], ["Si", 0.3348, 0.501, 0.0509], ["Si", 0.5003, 0.8342, 0.051], ["Si", 0.5006, 0.3336, 0.0508], ["Si", 0.6664, 0.6677, 0.0509], ["Si", 0.8327, 1.0, 0.051], ["Si", 0.6674, 0.1677, 0.0517], ["Si", 0.8337, 0.5011, 0.0524], ["Si", 0.0004, 0.8342, 0.0516], ["Si", 0.0002, 0.3328, 0.0521], ["C", 0.1667, 0.5, 0.0645], ["C", 0.3333, 0.8333, 0.0645], ["C", 0.1667, 1.0, 0.0645], ["C", 0.3333, 0.3333, 0.0645], ["C", 0.5, 0.6667, 0.0645], ["C", 0.5, 0.1667, 0.0645], ["C", 0.6667, 0.5, 0.0645], ["C", 0.8333, 0.8333, 0.0645], ["C", 0.6667, 1.0, 0.0645], ["C", 0.8333, 0.3333, 0.0645], ["C", 0.0, 0.6667, 0.0645], ["C", 0.0, 0.1667, 0.0645], ["Si", 0.1667, 0.5, 0.1034], ["Si", 0.3333, 0.8333, 0.1034], ["Si", 0.1667, 1.0, 0.1034], ["Si", 0.3333, 0.3333, 0.1034], ["Si", 0.5, 0.6667, 0.1034], ["Si", 0.5, 0.1667, 0.1034], ["Si", 0.6667, 0.5, 0.1034], ["Si", 0.8333, 0.8333, 0.1034], ["Si", 0.6667, 1.0, 0.1034], ["Si", 0.8333, 0.3333, 0.1034], ["Si", 0.0, 0.6667, 0.1034], ["Si", 0.0, 0.1667, 0.1034], ["C", 0.1667, 0.6667, 0.1163], ["C", 0.3333, 0.0, 0.1163], ["C", 0.1667, 0.1667, 0.1163], ["C", 0.3333, 0.5, 0.1163], ["C", 0.5, 0.8333, 0.1163], ["C", 0.5, 0.3333, 0.1163], ["C", 0.6667, 0.6667, 0.1163], ["C", 0.8333, 0.0, 0.1163], ["C", 0.6667, 0.1667, 0.1163], ["C", 0.8333, 0.5, 0.1163], ["C", 0.0, 0.8333, 0.1163], ["C", 0.0, 0.3333, 0.1163], ["Si", 0.1667, 0.6667, 0.1551], ["Si", 0.3333, 0.0, 0.1551], ["Si", 0.1667, 0.1667, 0.1551], ["Si", 0.3333, 0.5, 0.1551], ["Si", 0.5, 0.8333, 0.1551], ["Si", 0.5, 0.3333, 0.1551], ["Si", 0.6667, 0.6667, 0.1551], ["Si", 0.8333, 0.0, 0.1551], ["Si", 0.6667, 0.1667, 0.1551], ["Si", 0.8333, 0.5, 0.1551], ["Si", 0.0, 0.8333, 0.1551], ["Si", 0.0, 0.3333, 0.1551], ["C", 1.0, 0.5, 0.1679], ["C", 0.1667, 0.8333, 0.1679], ["C", 0.0, 0.0, 0.1679], ["C", 0.1667, 0.3333, 0.1679], ["C", 0.3333, 0.6667, 0.1679], ["C", 0.3333, 0.1667, 0.1679], ["C", 0.5, 0.5, 0.1679], ["C", 0.6667, 0.8333, 0.1679], ["C", 0.5, 1.0, 0.1679], ["C", 0.6667, 0.3333, 0.1679], ["C", 0.8333, 0.6667, 0.1679], ["C", 0.8333, 0.1667, 0.1679], ["Si", 1.0, 0.5, 0.2068], ["Si", 0.1667, 0.8333, 0.2068], ["Si", 0.0, 0.0, 0.2068], ["Si", 0.1667, 0.3333, 0.2068], ["Si", 0.3333, 0.6667, 0.2068], ["Si", 0.3333, 0.1667, 0.2068], ["Si", 0.5, 0.5, 0.2068], ["Si", 0.6667, 0.8333, 0.2068], ["Si", 0.5, 1.0, 0.2068], ["Si", 0.6667, 0.3333, 0.2068], ["Si", 0.8333, 0.6667, 0.2068], ["Si", 0.8333, 0.1667, 0.2068], ["C", 0.1667, 0.6667, 0.2197], ["C", 0.3333, 0.0, 0.2197], ["C", 0.1667, 0.1667, 0.2197], ["C", 0.3333, 0.5, 0.2197], ["C", 0.5, 0.8333, 0.2197], ["C", 0.5, 0.3333, 0.2197], ["C", 0.6667, 0.6667, 0.2197], ["C", 0.8333, 0.0, 0.2197], ["C", 0.6667, 0.1667, 0.2197], ["C", 0.8333, 0.5, 0.2197], ["C", 0.0, 0.8333, 0.2197], ["C", 0.0, 0.3333, 0.2197], ["H", 0.1667, 0.6667, 0.2417], ["H", 0.3333, 0.0, 0.2417], ["H", 0.1667, 0.1667, 0.2417], ["H", 0.3333, 0.5, 0.2417], ["H", 0.5, 0.8333, 0.2417], ["H", 0.5, 0.3333, 0.2417], ["H", 0.6667, 0.6667, 0.2417], ["H", 0.8333, 0.0, 0.2417], ["H", 0.6667, 0.1667, 0.2417], ["H", 0.8333, 0.5, 0.2417], ["H", 0.0, 0.8333, 0.2417], ["H", 0.0, 0.3333, 0.2417], ["O", 0.5738, 0.7834, 0.814], ["La", 0.3281, 0.9325, 0.76], ["La", 0.7411, 0.2424, 0.8703], ["O", 0.5553, 0.5004, 0.717], ["Ca", 0.1019, 0.5591, 0.7464], ["Ca", 0.9949, 0.0372, 0.8708], ["O", 0.9969, 0.9946, 0.9663], ["Ca", 0.4412, 0.2907, 0.7445], ["O", 0.1546, 0.8083, 0.9667], ["O", 0.8643, 0.4555, 0.7444], ["O", 0.2597, 0.1543, 0.8627], ["Ca", 0.0019, 0.6887, 0.6205], ["O", 0.0156, 0.86, 0.8397], ["O", 0.8357, 0.1787, 0.9662], ["O", 0.2551, 0.6865, 0.7812], ["O", 0.0096, 0.0027, 0.5973], ["O", 0.2153, 0.7239, 0.8615], ["O", 0.2522, 0.1053, 0.7687], ["O", 0.8592, 0.1912, 0.6545], ["O", 0.5103, 0.9998, 0.5972], ["La", 0.0966, 0.8992, 0.6936], ["O", 0.5082, 0.5016, 0.9643], ["O", 0.6749, 0.3989, 0.8971], ["La", 0.4801, 0.3798, 0.8692], ["O", 0.5252, 0.1216, 0.7385], ["O", 0.2269, 0.3734, 0.6548], ["O", 0.3192, 0.669, 0.5964], ["La", 0.8681, 0.6484, 0.8733], ["O", 0.3986, 0.5488, 0.8911], ["Ca", 0.3415, 0.5049, 0.9398], ["O", 0.9163, 0.4753, 0.8425], ["O", 0.3324, 0.6752, 0.965], ["Ca", 0.5659, 0.7574, 0.8634], ["O", 0.5633, 0.2447, 0.8441], ["O", 0.8413, 0.6718, 0.9669], ["O", 0.9995, 0.5095, 0.5972], ["O", 0.8732, 0.1453, 0.7202], ["O", 0.6924, 0.33, 0.5946], ["Ca", 0.5629, 0.0011, 0.817], ["La", 0.3382, 0.9773, 0.6283], ["La", 0.8349, 0.9701, 0.6298], ["O", 0.9833, 0.0625, 0.8004], ["O", 0.5149, 0.1967, 0.6507], ["La", 0.162, 0.4912, 0.874], ["O", 0.3199, 0.9497, 0.8135], ["O", 0.7786, 0.81, 0.8832], ["O", 0.1706, 0.3433, 0.9665], ["O", 0.162, 0.7893, 0.7296], ["O", 0.5077, 0.0408, 0.9679], ["O", 0.0157, 0.0372, 0.9142], ["Ca", 0.0423, 0.3731, 0.6244], ["O", 0.1738, 0.8459, 0.5953], ["O", 0.2427, 0.449, 0.8282], ["La", 0.9474, 0.542, 0.9449], ["O", 0.3295, 0.1656, 0.965], ["La", 0.0587, 0.1409, 0.75], ["Ca", 0.4724, 0.8785, 0.9404], ["O", 0.5855, 0.988, 0.8624], ["La", 0.8094, 0.8023, 0.8123], ["Ca", 0.6886, 0.1732, 0.623], ["O", 0.5546, 0.4612, 0.7793], ["Ca", 0.661, 0.7109, 0.6907], ["La", 0.5832, 0.4137, 0.6219], ["Ca", 0.3624, 0.9753, 0.868], ["La", 0.3877, 0.5632, 0.7929], ["O", 0.2174, 0.1977, 0.7124], ["Ca", 0.3996, 0.3682, 0.683], ["O", 0.655, 0.843, 0.9643], ["O", 0.4826, 0.512, 0.5959], ["Ca", 0.7047, 0.4205, 0.8111], ["O", 0.6643, 0.5772, 0.8429], ["O", 0.9563, 0.2268, 0.8596], ["La", 0.9862, 0.2852, 0.813], ["O", 0.7504, 0.208, 0.7983], ["O", 0.5677, 0.5582, 0.6556], ["O", 0.8876, 0.6658, 0.7917], ["O", 0.8064, 0.6465, 0.5979], ["La", 0.2159, 0.0931, 0.817], ["O", 0.4023, 0.0224, 0.913], ["La", 0.772, 0.5981, 0.746], ["Ca", 0.5365, 0.2333, 0.9398], ["La", 0.8158, 0.8201, 0.9339], ["Ca", 0.0453, 0.2129, 0.6828], ["La", 0.113, 0.7042, 0.8189], ["Ca", 0.6941, 0.0838, 0.688], ["O", 0.7158, 0.3662, 0.9669], ["O", 0.8704, 0.7914, 0.7127], ["O", 0.0359, 0.0279, 0.6582], ["La", 0.4586, 0.6663, 0.6293], ["O", 0.9743, 0.7275, 0.9158], ["O", 0.654, 0.8233, 0.5978], ["Ca", 0.0, 0.2092, 0.9379], ["O", 0.8525, 0.1643, 0.5973], ["O", 0.1548, 0.8089, 0.6562], ["O", 0.0443, 0.431, 0.916], ["O", 0.3546, 0.1746, 0.5979], ["Ca", 0.7567, 0.2223, 0.7513], ["O", 0.1702, 0.3359, 0.5954], ["Ca", 0.188, 0.1879, 0.623], ["O", 0.125, 0.3633, 0.7679], ["O", 0.6252, 0.8736, 0.6633], ["La", 0.1818, 0.9773, 0.9337]]}, "structure_after_r2scan": {"lattice_angstrom": [[9.228, 5.328, 0.0], [-9.228, 5.328, 0.0], [0.0, 0.0, 48.709]], "sites_fractional": [["Si", 0.9989, 0.499, 0.5634], ["Si", 0.1632, 0.8322, 0.5616], ["Si", 0.9993, 0.997, 0.563], ["Si", 0.1666, 0.3321, 0.5625], ["Si", 0.3273, 0.6664, 0.5629], ["Si", 0.3355, 0.1653, 0.563], ["Si", 0.4941, 0.5024, 0.5615], ["Si", 0.6603, 0.8282, 0.5633], ["Si", 0.5002, 0.9967, 0.5628], ["Si", 0.6737, 0.3305, 0.5615], ["Si", 0.8248, 0.661, 0.5638], ["Si", 0.8362, 0.163, 0.5633], ["C", 0.163, 0.6656, 0.5496], ["C", 0.3338, 0.9989, 0.55], ["C", 0.1676, 0.1647, 0.5502], ["C", 0.3288, 0.5001, 0.5492], ["C", 0.497, 0.8306, 0.5499], ["C", 0.5026, 0.3345, 0.551], ["C", 0.6632, 0.6653, 0.5496], ["C", 0.8311, 0.9953, 0.5505], ["C", 0.6678, 0.162, 0.5497], ["C", 0.834, 0.5001, 0.5497], ["C", 0.9946, 0.8291, 0.5501], ["C", 0.9991, 0.3319, 0.5502], ["Si", 0.1658, 0.6661, 0.511], ["Si", 0.3335, 0.9998, 0.5111], ["Si", 0.1668, 0.166, 0.5113], ["Si", 0.3323, 0.5003, 0.5108], ["Si", 0.4995, 0.8328, 0.5111], ["Si", 0.5006, 0.3337, 0.5113], ["Si", 0.6664, 0.6668, 0.511], ["Si", 0.8326, 0.9989, 0.5114], ["Si", 0.6671, 0.1654, 0.511], ["Si", 0.834, 0.5006, 0.5111], ["Si", 0.9983, 0.8321, 0.5112], ["Si", 0.9996, 0.3331, 0.5113], ["C", 0.1667, 0.5, 0.4981], ["C", 0.3333, 0.8333, 0.4981], ["C", 0.1667, 1.0, 0.4981], ["C", 0.3333, 0.3333, 0.4981], ["C", 0.5, 0.6667, 0.4981], ["C", 0.5, 0.1667, 0.4981], ["C", 0.6667, 0.5, 0.4981], ["C", 0.8333, 0.8333, 0.4981], ["C", 0.6667, 1.0, 0.4981], ["C", 0.8333, 0.3333, 0.4981], ["C", 0.0, 0.6667, 0.4981], ["C", 0.0, 0.1667, 0.4981], ["Si", 0.1667, 0.5, 0.4592], ["Si", 0.3333, 0.8333, 0.4592], ["Si", 0.1667, 1.0, 0.4592], ["Si", 0.3333, 0.3333, 0.4592], ["Si", 0.5, 0.6667, 0.4592], ["Si", 0.5, 0.1667, 0.4592], ["Si", 0.6667, 0.5, 0.4592], ["Si", 0.8333, 0.8333, 0.4592], ["Si", 0.6667, 1.0, 0.4592], ["Si", 0.8333, 0.3333, 0.4592], ["Si", 0.0, 0.6667, 0.4592], ["Si", 0.0, 0.1667, 0.4592], ["C", 0.1667, 0.6667, 0.4463], ["C", 0.3333, 0.0, 0.4463], ["C", 0.1667, 0.1667, 0.4463], ["C", 0.3333, 0.5, 0.4463], ["C", 0.5, 0.8333, 0.4463], ["C", 0.5, 0.3333, 0.4463], ["C", 0.6667, 0.6667, 0.4463], ["C", 0.8333, 0.0, 0.4463], ["C", 0.6667, 0.1667, 0.4463], ["C", 0.8333, 0.5, 0.4463], ["C", 0.0, 0.8333, 0.4463], ["C", 0.0, 0.3333, 0.4463], ["Si", 0.1667, 0.6667, 0.4075], ["Si", 0.3333, 0.0, 0.4075], ["Si", 0.1667, 0.1667, 0.4075], ["Si", 0.3333, 0.5, 0.4075], ["Si", 0.5, 0.8333, 0.4075], ["Si", 0.5, 0.3333, 0.4075], ["Si", 0.6667, 0.6667, 0.4075], ["Si", 0.8333, 0.0, 0.4075], ["Si", 0.6667, 0.1667, 0.4075], ["Si", 0.8333, 0.5, 0.4075], ["Si", 0.0, 0.8333, 0.4075], ["Si", 0.0, 0.3333, 0.4075], ["C", 1.0, 0.5, 0.3947], ["C", 0.1667, 0.8333, 0.3947], ["C", 0.0, 0.0, 0.3947], ["C", 0.1667, 0.3333, 0.3947], ["C", 0.3333, 0.6667, 0.3947], ["C", 0.3333, 0.1667, 0.3947], ["C", 0.5, 0.5, 0.3947], ["C", 0.6667, 0.8333, 0.3947], ["C", 0.5, 1.0, 0.3947], ["C", 0.6667, 0.3333, 0.3947], ["C", 0.8333, 0.6667, 0.3947], ["C", 0.8333, 0.1667, 0.3947], ["Si", 1.0, 0.5, 0.3558], ["Si", 0.1667, 0.8333, 0.3558], ["Si", 0.0, 0.0, 0.3558], ["Si", 0.1667, 0.3333, 0.3558], ["Si", 0.3333, 0.6667, 0.3558], ["Si", 0.3333, 0.1667, 0.3558], ["Si", 0.5, 0.5, 0.3558], ["Si", 0.6667, 0.8333, 0.3558], ["Si", 0.5, 1.0, 0.3558], ["Si", 0.6667, 0.3333, 0.3558], ["Si", 0.8333, 0.6667, 0.3558], ["Si", 0.8333, 0.1667, 0.3558], ["C", 0.1667, 0.6667, 0.3429], ["C", 0.3333, 0.0, 0.3429], ["C", 0.1667, 0.1667, 0.3429], ["C", 0.3333, 0.5, 0.3429], ["C", 0.5, 0.8333, 0.3429], ["C", 0.5, 0.3333, 0.3429], ["C", 0.6667, 0.6667, 0.3429], ["C", 0.8333, 0.0, 0.3429], ["C", 0.6667, 0.1667, 0.3429], ["C", 0.8333, 0.5, 0.3429], ["C", 0.0, 0.8333, 0.3429], ["C", 0.0, 0.3333, 0.3429], ["H", 0.1667, 0.6667, 0.3209], ["H", 0.3333, 0.0, 0.3209], ["H", 0.1667, 0.1667, 0.3209], ["H", 0.3333, 0.5, 0.3209], ["H", 0.5, 0.8333, 0.3209], ["H", 0.5, 0.3333, 0.3209], ["H", 0.6667, 0.6667, 0.3209], ["H", 0.8333, 0.0, 0.3209], ["H", 0.6667, 0.1667, 0.3209], ["H", 0.8333, 0.5, 0.3209], ["H", 0.0, 0.8333, 0.3209], ["H", 0.0, 0.3333, 0.3209], ["Si", 0.0023, 0.4993, 0.0103], ["Si", 0.1651, 0.8306, 0.9999], ["Si", 0.9981, 0.9988, 0.9994], ["Si", 0.1691, 0.334, 0.9991], ["Si", 0.3341, 0.6645, 0.9984], ["Si", 0.3324, 0.1666, 0.9981], ["Si", 0.5058, 0.5012, 0.9976], ["Si", 0.6637, 0.836, 0.9978], ["Si", 0.5014, 0.0075, 0.0003], ["Si", 0.6733, 0.3362, 0.9996], ["Si", 0.8357, 0.6709, 0.0005], ["Si", 0.8295, 0.1668, 0.999], ["C", 0.17, 0.6669, 0.0133], ["C", 0.3308, 0.9998, 0.0125], ["C", 0.1666, 0.167, 0.012], ["C", 0.3365, 0.5003, 0.0118], ["C", 0.4979, 0.8349, 0.0117], ["C", 0.5026, 0.3333, 0.0114], ["C", 0.6677, 0.6697, 0.0119], ["C", 0.8316, 0.0004, 0.012], ["C", 0.6684, 0.1699, 0.0136], ["C", 0.8359, 0.5033, 0.0139], ["C", 0.0017, 0.8346, 0.0132], ["C", 0.0008, 0.3313, 0.0132], ["Si", 0.1685, 0.6678, 0.0528], ["Si", 0.3324, 0.0005, 0.0512], ["Si", 0.1673, 0.1667, 0.051], ["Si", 0.3349, 0.5001, 0.0508], ["Si", 0.5001, 0.8333, 0.0509], ["Si", 0.4997, 0.3325, 0.0507], ["Si", 0.6666, 0.6679, 0.0509], ["Si", 0.8321, 0.9993, 0.0509], ["Si", 0.6663, 0.1666, 0.0517], ["Si", 0.8326, 0.5003, 0.053], ["Si", 0.0004, 0.8345, 0.0516], ["Si", 1.0, 0.3316, 0.0526], ["C", 0.1667, 0.5, 0.0645], ["C", 0.3333, 0.8333, 0.0645], ["C", 0.1667, 1.0, 0.0645], ["C", 0.3333, 0.3333, 0.0645], ["C", 0.5, 0.6667, 0.0645], ["C", 0.5, 0.1667, 0.0645], ["C", 0.6667, 0.5, 0.0645], ["C", 0.8333, 0.8333, 0.0645], ["C", 0.6667, 1.0, 0.0645], ["C", 0.8333, 0.3333, 0.0645], ["C", 0.0, 0.6667, 0.0645], ["C", 0.0, 0.1667, 0.0645], ["Si", 0.1667, 0.5, 0.1034], ["Si", 0.3333, 0.8333, 0.1034], ["Si", 0.1667, 1.0, 0.1034], ["Si", 0.3333, 0.3333, 0.1034], ["Si", 0.5, 0.6667, 0.1034], ["Si", 0.5, 0.1667, 0.1034], ["Si", 0.6667, 0.5, 0.1034], ["Si", 0.8333, 0.8333, 0.1034], ["Si", 0.6667, 1.0, 0.1034], ["Si", 0.8333, 0.3333, 0.1034], ["Si", 0.0, 0.6667, 0.1034], ["Si", 0.0, 0.1667, 0.1034], ["C", 0.1667, 0.6667, 0.1163], ["C", 0.3333, 0.0, 0.1163], ["C", 0.1667, 0.1667, 0.1163], ["C", 0.3333, 0.5, 0.1163], ["C", 0.5, 0.8333, 0.1163], ["C", 0.5, 0.3333, 0.1163], ["C", 0.6667, 0.6667, 0.1163], ["C", 0.8333, 0.0, 0.1163], ["C", 0.6667, 0.1667, 0.1163], ["C", 0.8333, 0.5, 0.1163], ["C", 0.0, 0.8333, 0.1163], ["C", 0.0, 0.3333, 0.1163], ["Si", 0.1667, 0.6667, 0.1551], ["Si", 0.3333, 0.0, 0.1551], ["Si", 0.1667, 0.1667, 0.1551], ["Si", 0.3333, 0.5, 0.1551], ["Si", 0.5, 0.8333, 0.1551], ["Si", 0.5, 0.3333, 0.1551], ["Si", 0.6667, 0.6667, 0.1551], ["Si", 0.8333, 0.0, 0.1551], ["Si", 0.6667, 0.1667, 0.1551], ["Si", 0.8333, 0.5, 0.1551], ["Si", 0.0, 0.8333, 0.1551], ["Si", 0.0, 0.3333, 0.1551], ["C", 1.0, 0.5, 0.1679], ["C", 0.1667, 0.8333, 0.1679], ["C", 0.0, 0.0, 0.1679], ["C", 0.1667, 0.3333, 0.1679], ["C", 0.3333, 0.6667, 0.1679], ["C", 0.3333, 0.1667, 0.1679], ["C", 0.5, 0.5, 0.1679], ["C", 0.6667, 0.8333, 0.1679], ["C", 0.5, 1.0, 0.1679], ["C", 0.6667, 0.3333, 0.1679], ["C", 0.8333, 0.6667, 0.1679], ["C", 0.8333, 0.1667, 0.1679], ["Si", 1.0, 0.5, 0.2068], ["Si", 0.1667, 0.8333, 0.2068], ["Si", 0.0, 0.0, 0.2068], ["Si", 0.1667, 0.3333, 0.2068], ["Si", 0.3333, 0.6667, 0.2068], ["Si", 0.3333, 0.1667, 0.2068], ["Si", 0.5, 0.5, 0.2068], ["Si", 0.6667, 0.8333, 0.2068], ["Si", 0.5, 1.0, 0.2068], ["Si", 0.6667, 0.3333, 0.2068], ["Si", 0.8333, 0.6667, 0.2068], ["Si", 0.8333, 0.1667, 0.2068], ["C", 0.1667, 0.6667, 0.2197], ["C", 0.3333, 0.0, 0.2197], ["C", 0.1667, 0.1667, 0.2197], ["C", 0.3333, 0.5, 0.2197], ["C", 0.5, 0.8333, 0.2197], ["C", 0.5, 0.3333, 0.2197], ["C", 0.6667, 0.6667, 0.2197], ["C", 0.8333, 0.0, 0.2197], ["C", 0.6667, 0.1667, 0.2197], ["C", 0.8333, 0.5, 0.2197], ["C", 0.0, 0.8333, 0.2197], ["C", 0.0, 0.3333, 0.2197], ["H", 0.1667, 0.6667, 0.2417], ["H", 0.3333, 0.0, 0.2417], ["H", 0.1667, 0.1667, 0.2417], ["H", 0.3333, 0.5, 0.2417], ["H", 0.5, 0.8333, 0.2417], ["H", 0.5, 0.3333, 0.2417], ["H", 0.6667, 0.6667, 0.2417], ["H", 0.8333, 0.0, 0.2417], ["H", 0.6667, 0.1667, 0.2417], ["H", 0.8333, 0.5, 0.2417], ["H", 0.0, 0.8333, 0.2417], ["H", 0.0, 0.3333, 0.2417], ["O", 0.5489, 0.7342, 0.8145], ["La", 0.3085, 0.8824, 0.7591], ["La", 0.7185, 0.1944, 0.8713], ["O", 0.5418, 0.452, 0.7162], ["Ca", 0.084, 0.5086, 0.7447], ["Ca", 0.9692, 0.9879, 0.8704], ["O", 0.992, 0.9878, 0.966], ["Ca", 0.4183, 0.241, 0.7434], ["O", 0.156, 0.8035, 0.9667], ["O", 0.8469, 0.4034, 0.7435], ["O", 0.2324, 0.1004, 0.8625], ["Ca", 0.9918, 0.6724, 0.6204], ["O", 0.9891, 0.8051, 0.8394], ["O", 0.8346, 0.1839, 0.9664], ["O", 0.2335, 0.6354, 0.7796], ["O", 0.0023, 0.9984, 0.5967], ["O", 0.1901, 0.673, 0.8611], ["O", 0.2318, 0.0533, 0.7682], ["O", 0.8382, 0.1602, 0.6556], ["O", 0.5049, 0.9976, 0.5968], ["La", 0.0828, 0.8663, 0.6935], ["O", 0.5139, 0.504, 0.9644], ["O", 0.6507, 0.3547, 0.8961], ["La", 0.4523, 0.3259, 0.8694], ["O", 0.5068, 0.0695, 0.7368], ["O", 0.2053, 0.34, 0.6559], ["O", 0.3195, 0.6717, 0.5964], ["La", 0.8423, 0.5968, 0.8744], ["O", 0.3679, 0.4961, 0.8911], ["Ca", 0.342, 0.4883, 0.9402], ["O", 0.8919, 0.4251, 0.8414], ["O", 0.323, 0.6592, 0.9648], ["Ca", 0.5388, 0.7062, 0.8644], ["O", 0.5375, 0.1907, 0.8439], ["O", 0.8435, 0.6629, 0.9673], ["O", 0.9992, 0.501, 0.5972], ["O", 0.853, 0.0927, 0.721], ["O", 0.6927, 0.3237, 0.595], ["Ca", 0.5377, 0.9528, 0.8183], ["La", 0.3259, 0.9606, 0.6275], ["La", 0.8245, 0.9476, 0.6289], ["O", 0.9585, 0.0102, 0.7995], ["O", 0.4662, 0.1858, 0.651], ["La", 0.1333, 0.4408, 0.8736], ["O", 0.2943, 0.8965, 0.8128], ["O", 0.7543, 0.7618, 0.8836], ["O", 0.1612, 0.3358, 0.9658], ["O", 0.1447, 0.741, 0.7288], ["O", 0.5077, 0.0312, 0.9674], ["O", 0.9935, 0.0082, 0.9136], ["Ca", 0.0313, 0.3545, 0.624], ["O", 0.1601, 0.8373, 0.5952], ["O", 0.2122, 0.3981, 0.8279], ["La", 0.9441, 0.5232, 0.9462], ["O", 0.328, 0.1606, 0.9642], ["La", 0.0373, 0.0894, 0.7497], ["Ca", 0.4569, 0.8613, 0.9409], ["O", 0.5598, 0.9376, 0.8639], ["La", 0.7823, 0.7485, 0.8126], ["Ca", 0.681, 0.16, 0.6228], ["O", 0.5262, 0.4124, 0.7787], ["Ca", 0.6417, 0.67, 0.6907], ["La", 0.5655, 0.3947, 0.6199], ["Ca", 0.3358, 0.9264, 0.8689], ["La", 0.3627, 0.5105, 0.7931], ["O", 0.1973, 0.1458, 0.7119], ["Ca", 0.3885, 0.3208, 0.6805], ["O", 0.6528, 0.8376, 0.9639], ["O", 0.4796, 0.5096, 0.5952], ["Ca", 0.6778, 0.3698, 0.8112], ["O", 0.6369, 0.5228, 0.843], ["O", 0.9289, 0.1756, 0.8587], ["La", 0.96, 0.2329, 0.8122], ["O", 0.7238, 0.1553, 0.7979], ["O", 0.5493, 0.5292, 0.6553], ["O", 0.8607, 0.6144, 0.791], ["O", 0.8053, 0.646, 0.5975], ["La", 0.1909, 0.0395, 0.8165], ["O", 0.3864, 0.9996, 0.9129], ["La", 0.756, 0.5485, 0.7445], ["Ca", 0.5345, 0.2152, 0.9397], ["La", 0.7991, 0.7912, 0.9343], ["Ca", 0.0299, 0.1771, 0.683], ["La", 0.0878, 0.6524, 0.8183], ["Ca", 0.6772, 0.0378, 0.6893], ["O", 0.7091, 0.3608, 0.9668], ["O", 0.8527, 0.7441, 0.7124], ["O", 0.0224, 0.995, 0.6579], ["La", 0.4467, 0.6482, 0.6291], ["O", 0.9571, 0.6925, 0.9159], ["O", 0.6459, 0.8176, 0.5973], ["Ca", 0.9858, 0.1843, 0.9387], ["O", 0.846, 0.158, 0.5973], ["O", 0.1472, 0.7837, 0.6563], ["O", 0.9916, 0.3893, 0.9131], ["O", 0.3486, 0.1678, 0.5972], ["Ca", 0.7353, 0.1709, 0.7513], ["O", 0.1706, 0.331, 0.5958], ["Ca", 0.1794, 0.1713, 0.6226], ["O", 0.106, 0.3132, 0.7675], ["O", 0.6103, 0.8378, 0.6639], ["La", 0.1703, 0.9657, 0.9344]]}, "definitions": "The barrier for holes is the channel's valence edge less the insulator's, and that for electrons is the insulator's conduction edge less the channel's. By our own rule, the glass's valence edge passes over one filled level for every 20 anions, which in oxides usually puts it 0.2 to 0.7 eV under the highest, and with nitrogen can put it further. Its conduction edge passes over up to as many empty levels that are spread over fewer than ten atoms.", "run_times": ["r²SCAN and HSE06 on the channel's crystal (8 atoms): 8 s on 16 vCPUs (Intel Xeon).", "melt, quench and vibrations of the glass with PET-MAD, 6 runs (99 atoms): 1,906 to 2,664 s each on 4 vCPUs (AMD EPYC).", "r²SCAN relaxation of the glass in the DFT code, 6 runs (99 atoms): 201 to 595 s each on 16 vCPUs (AMD EPYC).", "levels of the glass in the DFT code, once with HSE06 and twice with dielectric-dependent PBE0, 6 runs (99 atoms): 333 to 953 s each on 16 vCPUs (AMD EPYC, Intel Xeon).", "melt and quench of the insulator on the channel with PET-MAD, 10 runs (270 atoms): 987 to 1,570 s each on 16 vCPUs (AMD EPYC, Intel Xeon).", "r²SCAN relaxation of the stack in the DFT code, 10 runs (366 atoms): 241 to 545 s each on 16 vCPUs (AMD EPYC, Intel Xeon)."]}